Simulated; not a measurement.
{"formula": "AcCuPuO6", "space_group": "C2", "property": "refractive index and optical absorption", "method": {"name": "r²SCAN by independent particles, moved to HSE06's gap, without excitons, local fields, phonons or spin–orbit coupling", "program": "dft", "known_error": "We have no test on magnets, and in our tests on 54 other crystals with direct gaps over 1.2 eV, it missed the refractive index measured below the gap by 3% on average."}, "notes": ["Spin–orbit coupling, which is left out, splits a partly filled f shell, and may change the gap and this spectrum markedly.", "The onsets share the error of HSE06's gap. We have no test on such magnets, and in our tests on four magnetic dioxides of actinides HSE06 missed the measured gap by 0.3 eV on average.", "The remaining notes are on the crystal's structure and ground state.", "A partly filled 5f shell has several states in r²SCAN, and a calculation can end in one that is up to 0.1 eV per atom above the lowest, with another gap and another ranking of the magnetic orders.", "r²SCAN puts the filled 5f levels of plutonium too high and the empty ones too low, so the real gap may be much wider than r²SCAN's, as it was by 1.5 to 2 eV in our tests of three dioxides.", "With spin–orbit coupling a gap in r²SCAN is usually too narrow, so it needn't be nearer the real one than the gap without.", "r²SCAN can choose the wrong magnetic order, or give one to a crystal that really has none."], "caution": "Some of these results are doubtful; see the notes after them.", "structure": {"cell": {"a": 5.645, "b": 8.812, "c": 5.432, "beta": 94.01}, "sites": [["Cu", "2a", 0, 0, 0], ["Ac", "2b", 0, 0.303, 0.5], ["Pu", "2a", 0, 0.6622, 0], ["O", "4c", 0.128, 0.8326, 0.2135], ["O", "4c", 0.1463, 0.5177, 0.2329], ["O", "4c", 0.1879, 0.1512, 0.184]], "relaxed_in": "r²SCAN", "starting_structure": "a calculated one from the Alexandria database"}, "values": {"refractive_index_at_long_wavelengths": 2.25, "electronic_permittivity": 5.06, "refractive_index_at_589_nm": 2.43, "refractive_index_at_589_nm_by_polarisation": {"along c": 2.26, "along b": 2.49, "perpendicular to the bc plane": 2.53}, "birefringence_at_long_wavelengths": 0.155, "birefringence_at_589_nm": 0.273, "abbe_number": null, "onset_of_direct_absorption_at_1_per_μm_eV": 2.55, "onset_above_band_gap_eV": 0.0, "onset_of_direct_absorption_at_10_per_μm_eV": 2.95, "direct_absorption_at_589_nm_per_μm": 0, "efficiency_of_an_ideal_solar_cell_0.5_μm_thick_by_direct_absorption_percent": 11.5}, "ground_state": {"method": "r²SCAN", "program": "dft", "energy_above_hull_meV_per_atom": 58, "magnetic_order": "antiferromagnetic"}, "notes_on_the_results": {"notes": ["Every transition is moved up by 1.54 eV, which makes the least direct gap 2.55 eV, as in HSE06. That is also its band gap.", "The transition across r²SCAN's least direct gap is weak: its Kane energy 2|p|²/m is 0.02 eV, as a mean over polarisations. No transition at that point up to 3.0 eV higher has a mean Kane energy of 1 eV.", "Some polarisation reaches 1 per μm at 2.55 eV, and at 2.69 eV all of them do, a spread of 0.14 eV. The first polarisation lies at 4° from a and the last nearly perpendicular to the ab plane, 89° apart.", "Up to 10 eV, the mean ε₂, smoothed by 0.1 eV, has 7 peaks, of which the lowest in energy and the most prominent are 4.3 at 3.0 eV, 3.3 at 4.3 eV, 4.7 at 7.2 eV and 4.6 at 8.4 eV.", "The mean index rises by 0.3951 from 656 to 486 nm, for an Abbe number of 3.6, which doesn't count, since the crystal absorbs at or near those wavelengths.", "Sunlight (AM1.5G) offers 5.6 mA/cm² above the band gap of 2.55 eV, of which a film 500 nm thick on a mirror, with no reflection at its front, absorbs 5.6. With only the radiative loss of a perfect absorber with that gap, a film's efficiency would be 11.5%. That is as uncertain as the absorption near the edge.", "The shift exceeds the gap that it corrects, so the strength of the absorption near the edge is uncertain. Where that absorption is strong, the index is uncertain too, even at long wavelengths. In a magnet one shift for all transitions is crude, and those within an ion's own shell, which colour many such crystals, are missing. With Pu, spin–orbit coupling could lower the edge by anything from almost nothing to about 1.2 eV, and no value from this spectrum is corrected for that. If p, d or f levels of Pu form a band edge, spin–orbit coupling mixes them, which can brighten a weak or forbidden transition, though not one that parity forbids, and can shrink the spread between polarisations. r²SCAN misplaces the f levels of Pu, so the transitions from or to them are unreliable.", "The remaining notes are on the crystal's structure and ground state.", "The ground state's moments on plutonium are the spins alone, without the orbital moments that spin–orbit coupling brings. The real moments on plutonium, and their order, may be quite different, or they may vanish."]}, "run_times": {"this_property": ["HSE06 single point with band energies, 2 runs (18 atoms, 30 k-points, bands at 5 k-points, spin-polarised): 38 to 41 min each on 32 vCPUs (Intel Xeon).", "PBEsol+U single point, 2 runs (18 atoms, 12 k-points, spin-polarised): 33 to 43 s each on 4 vCPUs (Intel Xeon).", "PBEsol+U search for the lowest filling of the orbitals (18 atoms, 12 k-points, spin-polarised, light settings): 82 s on 4 vCPUs (Intel Xeon).", "r²SCAN single point with independent-particle optics, 2 runs (18 atoms, 180 k-points, spin-polarised): 88 s (1 k-point for the optics, 72 empty bands) and 20 min (105 empty bands, k·p interpolation between the k-points) on 16 vCPUs (Intel Xeon).", "Together these used 48 vCPU-hours."]}}